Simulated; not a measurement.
{"formula": "SnS", "space_group": "Cmcm", "property": "one free layer's structure and bands, and the energy to peel it off the crystal", "method": {"name": "r²SCAN+rVV10, with HSE06 for the gap that is marked so", "program": "dft", "known_error": "In our tests its exfoliation energies lay within the wide scatter of measurements for three crystals and 35% under the one measurement for a fourth, the gaps of 11 monolayers were on average a fifth narrower than tunnelling spectra give on a substrate (which itself narrows them), and the ionisation energies of three dichalcogenides were within 0.15 eV of the usual values on a substrate, so that with the narrow gaps their affinities came out 0.4 to 0.6 eV too large, while wide-gap BN's ionisation energy was 1.5 eV too small. Those tests were all without HSE06."}, "notes": ["The layer's other figures leave out spin–orbit coupling.", "The layer was relaxed with about 14 Å of vacuum between its images, keeping its symmetry, and wasn't tested for distortions or unstable vibrations. Its cell is converged to about 0.3% by its stress, with any steps made between relaxations in fixed cells.", "The space group and the ground state are the bulk crystal's, as are the sizes of the errors in the later notes, though their warnings about the method hold for the layer too.", "The remaining notes are on the crystal's structure and ground state.", "A real form can lie above another if it is made at high pressure or temperature. DFT can also misrank two forms, as r²SCAN puts rutile above anatase, and hcp Co above bcc."], "caution": "Some of these results are doubtful; see the notes after them.", "values": {"exfoliation_energy_meV_per_Å2": 30.6, "exfoliation_energy_meV_per_atom": 126, "layer_band_gap_eV": 1.72, "layer_gap_is_direct": null, "layer_least_direct_gap_eV": 1.76, "layer_least_direct_gap_at": "Γ", "layer_band_gap_hse06_eV": 2.08, "layer_band_gap_with_spin_orbit_eV": 1.71, "layer_ionisation_energy_eV": 4.76, "layer_electron_affinity_eV": 3.04, "layer_magnetic_order": "none", "layer_thickness_between_outermost_nuclei_Å": 2.96, "layer_strain_when_freed_percent": -0.2, "layer_spacing_in_the_crystal_Å": 5.78, "shortest_contact_between_layers_Å": 3.54}, "structure": {"free_layer": {"layer_group_in_its_standard_setting": "p4/nmm", "cell": {"a": 4.054, "b": 4.054, "gamma": 90.0}, "columns": ["element", "x", "y", "height_Å"], "atoms": [["Sn", 0.5, 0.5, -1.48], ["Sn", 0.0, 0.0, 1.48], ["S", 0.0, 0.0, -1.066], ["S", 0.5, 0.5, 1.066]], "relaxed_in": "r²SCAN+rVV10"}, "bulk_crystal": {"cell": {"a": 4.062, "b": 11.566, "c": 4.063}, "sites": [["Sn", "4c", 0, 0.1251, 0.25], ["S", "4c", 0, 0.3476, 0.25]], "relaxed_in": "r²SCAN+rVV10", "starting_structure": "a measured one from the Crystallography Open Database"}}, "ground_state": {"method": "r²SCAN+rVV10", "program": "dft", "energy_above_hull_meV_per_atom": 23, "magnetic_order": "none"}, "notes_on_the_results": {"notes": ["The layer's gap comes out indirect, with its valence top at a point 0.8 of the way from Γ to X and its conduction bottom at Γ, but by under 0.1 eV, too little for the method to settle.", "In HSE06, by the DFT code, at the same positions and without spin–orbit coupling, the layer's gap is 2.08 eV, direct or nearly so. The crystal's gap in HSE06 is 0.56 eV.", "In the DFT code's r²SCAN+rVV10, the layer's gap is 1.71 eV with spin–orbit coupling and 1.72 eV without.", "The shortest contact between the crystal's layers is Sn–Sn, which may be partly a chemical bond, unlike those in the van der Waals crystals of our tests.", "The remaining notes are on the crystal's structure and ground state.", "The crystal lies 23 meV per atom above another structure of this formula, a measured one (COD 8104281) in space group Pnma.", "In r²SCAN+rVV10, a gap as narrow as this crystal's is often half the real one, or less."]}, "run_times": {"this_property": ["r²SCAN+rVV10 single point, 9 runs (4 atoms): from 5 s (32 k-points, cell with vacuum) to 20 s (448 k-points) on 4 vCPUs (AMD EPYC), summing to 1.8 min.", "r²SCAN+rVV10 relaxation in a fixed cell, 3 runs (4 atoms, 64 k-points, cell with vacuum): from 15 s (3 steps) to 33 s (4 steps) on 4 vCPUs (AMD EPYC), summing to 70 s.", "r²SCAN+rVV10 single point with band energies, 8 runs (4 atoms, cell with vacuum): from 6 s (36 k-points, bands at 10 k-points) to 9 s (36 k-points, bands at 50 k-points) on 4 vCPUs (AMD EPYC), summing to 58 s.", "HSE06 single point with band energies, 2 runs (4 atoms): 35 s (36 k-points, bands at 8 k-points) and 59 s (300 k-points, bands at 5 k-points) on 16 vCPUs.", "r²SCAN+rVV10+SOC single point with band energies (4 atoms, 32 k-points, bands at 13 k-points, cell with vacuum): 28 s on 4 vCPUs (AMD EPYC).", "Together these used 43 vCPU-minutes."]}}